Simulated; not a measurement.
{"formula": "RbCl4F", "space_group": "C2/c", "property": "band gap", "method": {"name": "HSE06, without phonons or spin–orbit coupling, but for the values that name the coupling", "program": "dft", "known_error": "In our tests on 150 semiconductors to which it gave 1 to 4 eV, HSE06 missed the measured gap by 0.3 eV on average, and was up to about 1 eV too narrow in ionic ones."}, "notes": ["HSE06's band edges were sought on its k-mesh, at points where the ground state's bands lie at or near their edges, and where its own levels pointed to a narrower gap. So a place that symmetry doesn't fix is usually taken from those bands, and is only rough.", "Coordinates of k are in the reciprocal axes of the conventional cell."], "caution": "The crystal's structure or ground state is in some doubt; see the notes after the results.", "values": {"band_gap_eV": 3.66, "gap_type": "indirect", "valence_top_at": "Γ", "conduction_bottom_at": "zone-boundary point k = (0, 1, 0)", "least_direct_gap_eV": 3.85, "least_direct_gap_at": "near k = (0.4, 0.98, −0.13)", "band_gap_with_spin_orbit_eV": 3.65}, "structure": {"cell": {"a": 4.893, "b": 11.74, "c": 11.044, "beta": 95.6}, "sites": [["Rb", "4e", 0, 0.1826, 0.25], ["Cl", "8f", 0.023, 0.1837, 0.9339], ["Cl", "8f", 0.2413, 0.0594, 0.6447], ["F", "4e", 0, 0.5677, 0.25]], "relaxed_in": "r²SCAN+rVV10", "starting_structure": "a calculated one from the Alexandria database"}, "ground_state": {"method": "r²SCAN+rVV10", "program": "dft", "energy_above_hull_meV_per_atom": 36, "band_gap_eV": 2.49, "magnetic_order": "none"}, "notes_on_the_results": {"notes": ["The gap with spin–orbit coupling is HSE06's, less the 0.01 eV that the coupling takes from the gap in r²SCAN on this structure.", "The remaining notes are on the crystal's structure and ground state.", "The crystal's relaxation began in space group P-1 with 12 atoms in the primitive cell, and ended within 0.03 Å of the higher symmetry of space group C2/c.", "The crystal's strongest bonds, judged by their lengths, formed layers before its relaxation, and now form a three-dimensional network."]}, "run_times": {"this_property": ["HSE06 single point with band energies (12 atoms, 32 k-points, bands at 7 k-points): 21 s on 16 vCPUs (AMD EPYC).", "r²SCAN single point (12 atoms, 32 k-points): 12 s on 4 vCPUs (Intel Xeon).", "r²SCAN single point (12 atoms, 140 k-points): 11 s on 16 vCPUs (AMD EPYC).", "r²SCAN single point with band energies, 2 runs (12 atoms, 32 k-points): 10 s (bands at 76 k-points) and 11 s (bands at 142 k-points) on 16 vCPUs (AMD EPYC).", "r²SCAN+SOC single point with band energies (12 atoms, 32 k-points, with a search for the band edges over many further k-points): 18 s on 16 vCPUs (Intel Xeon).", "Together these used 20 vCPU-minutes.", "Of these, the runs added for a study of the band edges with spin–orbit coupling (methods run: r²SCAN, r²SCAN+SOC) used 14 vCPU-minutes.", "A calculation may also rest on runs that weren't added for it."]}}